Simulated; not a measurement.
{"subject": "Diffusion of S in place of Sc, with one Sc vacancy, along the Σ5 (210)[001] symmetric tilt boundary of Al3Sc (L12)", "series": ["Vacancies, alone or with a guest, diffusing along the Σ5 (210)[001] symmetric tilt boundary of Al3Sc (L12), in which the moving element changes", "Diffusion of S in place of Sc, with one Sc vacancy, along grain boundaries of Al3Sc (L12), in which the boundary changes"], "method": "Plane-wave PAW r²SCAN, at a cutoff of 330 eV, with no spin–orbit coupling, zero-point energy, tunnelling or entropy. The periodic cell has 168 sites and one defect, 9.1 Å from its images. Its size is fixed, as are the atoms at its second boundary, 13.2 Å away. The perfect crystal's cell has 108 sites, and meshes that are about as dense. A learned potential proposed the defect's forms and the hops between them, some of several atoms at once, within about 4.5 Å of the boundary. An optimiser of ours then relaxed on r²SCAN's forces the forms that might be lowest, and the forms and saddles of the lowest routes, aiming at 0.03 eV/Å, on 3 k-points and with a Gaussian smearing of 0.25 eV. Those runs had no spin. It passed by those of the host's hops that the potential, corrected by the case's DFT results, put about 0.3 eV or more under their route's top. Hops in which atoms pass from site to site in a ring round the cell, or that take an antisite about half its width from the rest of the defect, were left out. Each relaxed hop was traced from end to end, in steps that move no atom by more than about 1 Å, so a short one may have no points but its ends and its top. No frequencies were calculated. Each energy is a single point on 18 k-points, with a search for lower electronic states, extrapolated from a smearing of 0.15 eV. There the program solves a few k-points and interpolates to the rest, and the search's trials take a coarser mesh. The other methods are such single points on r²SCAN's deciding structures, on 18 k-points, scaled to their own volume of Al3Sc: PBEsol (300 eV, lengths × 0.9961) and RPBE (300 eV, lengths × 1.0128). Lengths, charges and moments are r²SCAN's. A route is a chain of hops that carries S on without end, at least partly along the named direction, and its migration barrier is its highest point over that defect's lowest form. A guest and its vacancy or extra atom travel together, within about half the cell's width, so routes on which they part are left out. Of the host's atoms only Sc was sent from site to site, so forms and routes with antisites weren't sought, though any that turned up count. They could raise or lower the barrier. Each migration barrier counts from the lowest state in its own cell, so where the boundary binds the mover it can have a higher one than the crystal and still carry more.", "known_errors": "In random cases without a gap, a second search, twice as hard and on another potential, changed the easiest direction's value by 0.03 eV on average (2% of the mean value), and by over 0.1 eV in 4 of 32, and the other direction's by 0.02 eV on average (1% of the mean value), and by over 0.1 eV in 3 of 32. In tests, mostly of metals' grain boundaries, a new search in a cell of about twice the area changed the easiest direction's value by 0.15 eV on average (8% of the mean value), and by over 0.1 eV in 7 of 12, and the other direction's by 0.13 eV on average (6% of the mean value), and by over 0.1 eV in 3 of 11. One ordered boundary or interface at 0 K isn't a real one, which is more disordered and has many routes. ", "lab_check": "Too few measurements could be compared to pass or fail our migration barriers in conducting compounds. The mean error of r²SCAN was 1.56 eV for 3 loosely measured activation energies of guests in films of TiN (205% of their size, with all of ours too high). Such measurements disagree widely, and a film may have open gaps between its grains.", "clean_boundary": {"method": "r²SCAN", "crystal": "L12", "sigma": 5, "disorientation_deg": 36.87, "energy_J_m2": 0.9, "excess_volume_A": 0.41, "work_of_separation_J_m2": 2.28, "roomiest_hole_radius_A": 2.34, "roomiest_hole_radius_in_the_bulk_A": 2.04, "repeat_in_coincidence_cells": 1, "found_by": "A search of 1,721 trials on interatomic potentials, ranked by the learned PET-MAD, varied the grains' slide, the boundary's number of atoms and its repeat, at the crystal's composition. r²SCAN relaxed the lowest candidates, and this is the lowest of those that ended soundly, or the simplest that ties with it. Another form lies within 3% of its energy."}, "doubts": ["At the boundary a lone Sc vacancy's lowest route passes through antisites in r²SCAN. Those weren't sought systematically beside the guest, so the guest's barrier may be too high, and its values don't compare with that vacancy's.", "Some of these results are doubtful; see the notes after them."], "in_the_perfect_crystal": [{"defect": "S in place of Sc, with one Sc vacancy", "searched": {"PET-MAD": {"starts": 15, "forms": 45, "paths": 230}, "r²SCAN": {"forms": 9, "paths": 6, "further_tops_looked_at": 7}}, "forms": [{"form": "A", "S": {"neighbours_A": {"Al": [2.33, 2.33, 2.33, 2.34]}, "next_atom_beyond_those_A": 3.15, "Voronoi_volume_A3": 17.6, "from_the_nearest_Sc_site_A": 1.25, "Bader_charge_e": -2.04}, "emptiest_Sc_site_before_it_was_emptied": {"neighbours_A": {"Al": [2.89, 2.89, 2.89, 2.89, 2.89, 2.89, 2.89, 2.89, 2.89, 2.89, 2.89, 2.89]}, "next_atom_beyond_those_A": 4.09, "Voronoi_volume_A3": 17.1}, "nearest_atom_to_that_site_now_A": 2.82, "S_to_that_A": 2.84, "over_the_lowest_form_eV": {"r²SCAN": 0.0}}, {"form": "B", "S": {"neighbours_A": {"Al": [2.34, 2.34, 2.39, 2.46]}, "next_atom_beyond_those_A": 2.76, "Voronoi_volume_A3": 16.8, "from_the_nearest_Sc_site_A": 1.33, "Bader_charge_e": -2.02}, "emptiest_Sc_site_before_it_was_emptied": {"neighbours_A": {"Al": [2.89, 2.89, 2.89, 2.89, 2.89, 2.89, 2.89, 2.89, 2.89, 2.89, 2.89, 2.89]}, "next_atom_beyond_those_A": 4.09, "Voronoi_volume_A3": 17.1}, "nearest_atom_to_that_site_now_A": 2.46, "S_to_that_A": 4.76, "over_the_lowest_form_eV": {"r²SCAN": 0.07}}, {"form": "C", "S": {"neighbours_A": {"Sc": [2.59, 2.83], "Al": [2.69, 2.73, 2.84, 2.89, 3.0, 3.04, 3.09, 3.14, 3.22]}, "next_atom_beyond_those_A": 3.81, "Voronoi_volume_A3": 18.4, "from_the_nearest_Sc_site_A": 2.58, "Bader_charge_e": -1.48}, "antisites": ["Al on Sc, 4.1 Å from the empty site", "S on Al, 2.9 Å from the empty site"], "element_of_the_empty_site": "Sc", "emptiest_Sc_site_before_it_was_emptied": {"neighbours_A": {"Al": [2.89, 2.89, 2.89, 2.89, 2.89, 2.89, 2.89, 2.89, 2.89, 2.89, 2.89, 2.89]}, "next_atom_beyond_those_A": 4.09, "Voronoi_volume_A3": 17.1}, "nearest_atom_to_that_site_now_A": 0.04, "S_to_that_A": 3.2, "host_atoms_well_off_their_sites": 1, "over_the_lowest_form_eV": {"r²SCAN": 0.64}}, {"form": "D", "S": {"neighbours_A": {"Al": [2.29, 2.36, 2.36], "Sc": [2.39]}, "next_atom_beyond_those_A": 3.01, "Voronoi_volume_A3": 17.4, "from_the_nearest_Sc_site_A": 1.16, "Bader_charge_e": -1.89}, "antisites": ["Al on Sc, 5.8 Å from the empty site", "Sc on Al, 2.9 Å from the empty site"], "atoms_between_sites": ["S"], "element_of_the_empty_site": "Sc", "emptiest_Sc_site_before_it_was_emptied": {"neighbours_A": {"Al": [2.89, 2.89, 2.89, 2.89, 2.89, 2.89, 2.89, 2.89, 2.89, 2.89, 2.89, 2.89]}, "next_atom_beyond_those_A": 4.09, "Voronoi_volume_A3": 17.1}, "nearest_atom_to_that_site_now_A": 2.78, "S_to_that_A": 2.95, "host_atoms_well_off_their_sites": 2, "over_the_lowest_form_eV": {"r²SCAN": 2.14}}], "main_hops": [{"hop": 1, "between_forms": ["D", "C"], "atoms_that_move_A": [["Sc", 2.97], ["S", 2.23]], "S_at_the_top": {"neighbours_A": {"Al": [2.35, 2.35, 2.6], "Sc": [2.47]}, "next_atom_beyond_those_A": 3.01, "Voronoi_volume_A3": 17.1, "Bader_charge_e": -1.78}, "top_over_its_two_ends_eV": {"r²SCAN": [0.78, 2.28]}, "top_over_the_lowest_form_eV": {"r²SCAN": 2.92}}], "lowest_route_in_any_direction": {"hops_in_a_repeat": 21, "repeat_A": 4.09, "highest_hop": 1, "migration_barrier_eV": {"r²SCAN": 2.92, "PBEsol": 2.63, "RPBE": 2.46}}}], "at_the_boundary": [{"defect": "S in place of Sc, with one Sc vacancy", "searched": {"PET-MAD": {"starts": 45, "forms": 143, "paths": 1695}, "r²SCAN": {"forms": 74, "paths": 37, "further_tops_looked_at": 28}}, "forms": [{"form": "A", "S": {"height_A": 0.15, "neighbours_A": {"Al": [2.36, 2.36, 2.51], "Sc": [2.7]}, "next_atom_beyond_those_A": 3.28, "Voronoi_volume_A3": 20.5, "from_the_nearest_Sc_site_A": 1.47}, "emptiest_Sc_site_before_it_was_emptied": {"height_A": 0.87, "neighbours_A": {"Al": [2.92, 2.92, 2.96, 2.96, 3.04, 3.06, 3.06, 3.07, 3.07, 3.11, 3.24, 3.31, 3.31]}, "next_atom_beyond_those_A": 4.0, "Voronoi_volume_A3": 20.7}, "nearest_atom_to_that_site_now_A": 2.75, "S_to_that_A": 3.59, "over_the_lowest_form_eV": {"r²SCAN": 0.0}}, {"form": "B", "S": {"height_A": 1.28, "neighbours_A": {"Al": [2.54, 2.55, 2.58, 2.59, 2.68, 2.69], "Sc": [2.74, 2.75]}, "next_atom_beyond_those_A": 3.32, "Voronoi_volume_A3": 17.0, "from_the_nearest_Sc_site_A": 1.83}, "emptiest_Sc_site_before_it_was_emptied": {"height_A": 2.98, "neighbours_A": {"Al": [2.85, 2.85, 2.88, 2.88, 2.88, 2.89, 2.89, 2.89, 2.89, 2.9, 2.94]}, "next_atom_beyond_those_A": 3.94, "Voronoi_volume_A3": 18.4}, "nearest_atom_to_that_site_now_A": 2.66, "S_to_that_A": 5.76, "over_the_lowest_form_eV": {"r²SCAN": 0.01}}, {"form": "C", "S": {"height_A": 0.27, "neighbours_A": {"Al": [2.53, 2.57, 2.59, 2.6], "Sc": [2.64]}, "next_atom_beyond_those_A": 3.01, "Voronoi_volume_A3": 19.5, "from_the_nearest_Sc_site_A": 1.78}, "emptiest_Sc_site_before_it_was_emptied": {"height_A": 0.87, "neighbours_A": {"Al": [2.92, 2.92, 2.96, 2.96, 3.04, 3.06, 3.06, 3.07, 3.07, 3.11, 3.24, 3.31, 3.31]}, "next_atom_beyond_those_A": 4.0, "Voronoi_volume_A3": 20.7}, "nearest_atom_to_that_site_now_A": 1.95, "S_to_that_A": 4.49, "host_atoms_well_off_their_sites": 1, "over_the_lowest_form_eV": {"r²SCAN": 0.07}}, {"form": "D", "S": {"height_A": 0.58, "neighbours_A": {"Al": [2.46, 2.46, 2.72, 2.88, 2.89, 3.1, 3.1], "Sc": [2.56, 2.6, 2.63]}, "next_atom_beyond_those_A": 3.68, "Voronoi_volume_A3": 15.0, "from_the_nearest_Sc_site_A": 2.45}, "emptiest_Sc_site_before_it_was_emptied": {"height_A": 2.98, "neighbours_A": {"Al": [2.85, 2.85, 2.88, 2.88, 2.88, 2.89, 2.89, 2.89, 2.89, 2.9, 2.94]}, "next_atom_beyond_those_A": 3.94, "Voronoi_volume_A3": 18.4}, "nearest_atom_to_that_site_now_A": 2.54, "S_to_that_A": 4.85, "over_the_lowest_form_eV": {"r²SCAN": 0.1}}, {"form": "E", "S": {"height_A": 1.29, "neighbours_A": {"Al": [2.52, 2.59, 2.6, 2.69, 2.71, 2.72], "Sc": [2.76, 2.77]}, "next_atom_beyond_those_A": 3.26, "Voronoi_volume_A3": 17.4, "from_the_nearest_Sc_site_A": 1.83}, "emptiest_Sc_site_before_it_was_emptied": {"height_A": 2.98, "neighbours_A": {"Al": [2.85, 2.85, 2.88, 2.88, 2.88, 2.89, 2.89, 2.89, 2.89, 2.9, 2.94]}, "next_atom_beyond_those_A": 3.94, "Voronoi_volume_A3": 18.4}, "nearest_atom_to_that_site_now_A": 2.6, "S_to_that_A": 4.5, "over_the_lowest_form_eV": {"r²SCAN": 0.12}}, {"form": "F", "S": {"height_A": 0.3, "neighbours_A": {"Al": [2.4, 2.63, 2.67, 2.71, 2.77], "Sc": [2.6, 2.66]}, "next_atom_beyond_those_A": 3.31, "Voronoi_volume_A3": 17.2, "from_the_nearest_Sc_site_A": 2.48}, "emptiest_Sc_site_before_it_was_emptied": {"height_A": 2.98, "neighbours_A": {"Al": [2.85, 2.85, 2.88, 2.88, 2.88, 2.89, 2.89, 2.89, 2.89, 2.9, 2.94]}, "next_atom_beyond_those_A": 3.94, "Voronoi_volume_A3": 18.4}, "nearest_atom_to_that_site_now_A": 2.59, "S_to_that_A": 5.32, "over_the_lowest_form_eV": {"r²SCAN": 0.19}}, {"form": "G", "S": {"height_A": 0.48, "neighbours_A": {"Al": [2.55, 2.55, 2.58, 2.64, 2.92], "Sc": [2.59, 2.67]}, "next_atom_beyond_those_A": 3.29, "Voronoi_volume_A3": 18.0, "from_the_nearest_Sc_site_A": 2.49}, "emptiest_Sc_site_before_it_was_emptied": {"height_A": 2.98, "neighbours_A": {"Al": [2.85, 2.85, 2.88, 2.88, 2.88, 2.89, 2.89, 2.89, 2.89, 2.9, 2.94]}, "next_atom_beyond_those_A": 3.94, "Voronoi_volume_A3": 18.4}, "nearest_atom_to_that_site_now_A": 2.58, "S_to_that_A": 5.31, "over_the_lowest_form_eV": {"r²SCAN": 0.29}}, {"form": "H", "S": {"height_A": 1.05, "neighbours_A": {"Al": [2.3, 2.55, 2.94], "Sc": [2.68, 2.69, 2.8]}, "next_atom_beyond_those_A": 3.2, "Voronoi_volume_A3": 19.6, "from_the_nearest_Sc_site_A": 2.79}, "antisites": ["S on Al, 6.4 Å from the empty site"], "atoms_between_sites": ["Al", "Al"], "element_of_the_empty_site": "Sc", "emptiest_Sc_site_before_it_was_emptied": {"height_A": 2.98, "neighbours_A": {"Al": [2.85, 2.85, 2.88, 2.88, 2.88, 2.89, 2.89, 2.89, 2.89, 2.9, 2.94]}, "next_atom_beyond_those_A": 3.94, "Voronoi_volume_A3": 18.4}, "nearest_atom_to_that_site_now_A": 2.68, "S_to_that_A": 6.37, "host_atoms_well_off_their_sites": 2, "over_the_lowest_form_eV": {"r²SCAN": 0.44}}], "main_hops": [{"hop": 1, "between_forms": ["H", "E"], "atoms_that_move_A": [["Al", 2.54], ["Al", 2.44], ["S", 2.41], ["Al", 1.36]], "S_at_the_top": {"height_A": 1.33, "neighbours_A": {"Al": [2.33, 2.4, 2.43], "Sc": [2.66]}, "next_atom_beyond_those_A": 3.09, "Voronoi_volume_A3": 19.6}, "top_over_its_two_ends_eV": {"r²SCAN": [0.71, 1.03]}, "top_over_the_lowest_form_eV": {"r²SCAN": 1.15}}, {"hop": 2, "between_forms": ["one that isn't listed", "H"], "atoms_that_move_A": [["Sc", 3.82]], "Sc_at_the_top": {"height_A": 0.74, "neighbours_A": {"S": [2.43], "Al": [2.75, 2.84, 2.96, 2.98, 3.19, 3.21]}, "next_atom_beyond_those_A": 3.37, "Voronoi_volume_A3": 23.1}, "top_over_the_lowest_form_eV": {"r²SCAN": 1.63}}, {"hop": 3, "between_forms": ["H", "D"], "atoms_that_move_A": [["Al", 2.65], ["S", 2.51], ["Al", 2.44], ["Al", 1.34]], "S_at_the_top": {"height_A": 0.9, "neighbours_A": {"Al": [2.23, 2.43, 2.46], "Sc": [2.42, 2.54]}, "next_atom_beyond_those_A": 3.29, "Voronoi_volume_A3": 16.0}, "top_over_its_two_ends_eV": {"r²SCAN": [1.26, 1.61]}, "top_over_the_lowest_form_eV": {"r²SCAN": 1.71}}, {"hop": 4, "between_forms": ["F", "G"], "atoms_that_move_A": [["Sc", 4.1]], "Sc_at_the_top": {"height_A": 2.14, "neighbours_A": {"S": [2.52], "Al": [2.74, 2.78, 2.83, 2.86, 2.92, 3.18]}, "next_atom_beyond_those_A": 3.3, "Voronoi_volume_A3": 22.0}, "top_over_its_two_ends_eV": {"r²SCAN": [1.91, 1.81]}, "top_over_the_lowest_form_eV": {"r²SCAN": 2.1}}], "lowest_route_along_[001]": {"hops_in_a_repeat": 25, "repeat_A": {"[001]": 4.09, "[1-20]": 0.0}, "highest_hop": 3, "migration_barrier_eV": {"r²SCAN": 1.71, "PBEsol": 1.63, "RPBE": 1.54}}, "lowest_route_along_[1-20]": {"hops_in_a_repeat": 24, "repeat_A": {"[001]": 0.0, "[1-20]": 9.14}, "highest_hop": 4, "migration_barrier_eV": {"r²SCAN": 2.1, "PBEsol": 1.85, "RPBE": 1.78}}}], "result": {"in the perfect crystal": {"migration_barrier_eV": {"r²SCAN": 2.92, "PBEsol": 2.63, "RPBE": 2.46}}, "along [001]": {"migration_barrier_eV": {"r²SCAN": 1.71, "PBEsol": 1.63, "RPBE": 1.54}}, "along [1-20]": {"migration_barrier_eV": {"r²SCAN": 2.1, "PBEsol": 1.85, "RPBE": 1.78}}, "segregation_energy_eV_negative_if_bound": {"r²SCAN": -1.32, "PBEsol": -1.31, "RPBE": -1.16}, "easiest_top_over_the_lowest_state_in_the_perfect_crystal_eV": {"r²SCAN": 0.38, "PBEsol": 0.32, "RPBE": 0.39}, "easiest_direction_less_the_perfect_crystal_eV": {"r²SCAN": -1.21, "PBEsol": -1.0, "RPBE": -0.92}, "agreement": "The methods agree on the sign. In r²SCAN, PBEsol and RPBE the migration barrier is lower along the boundary. They span 0.29 eV, or 24% of the largest.", "with_the_segregation_energy_counted": {"about": "That difference plus the segregation energy is the change in the activation energy of the flux that this defect carries, while it's dilute and in equilibrium with the perfect crystal. A strongly bound one soon fills its sites, and then gains less. Another defect may carry more.", "easiest_direction_less_the_perfect_crystal_eV": {"r²SCAN": -2.54, "PBEsol": -2.3, "RPBE": -2.08}, "agreement": "The methods agree on the sign. In r²SCAN, PBEsol and RPBE that flux has a lower activation energy along the boundary. They span 0.46 eV, or 18% of the largest."}, "log10_rates": {"about": "The common logarithm of (kT/h) exp(−E/kT), per second, with that migration barrier as E. The prefactor is assumed, and entropies and correlation are left out, so it may be off by a few powers of ten. It's for a defect that is already there.", "at_100_C": {"easiest direction": {"r²SCAN": -10.2, "PBEsol": -9.1, "RPBE": -7.9, "spread": 2.3}, "perfect crystal": {"r²SCAN": -26.5, "PBEsol": -22.6, "RPBE": -20.3, "spread": 6.2}}, "at_400_C": {"easiest direction": {"r²SCAN": 0.3, "PBEsol": 0.9, "RPBE": 1.6, "spread": 1.3}, "perfect crystal": {"r²SCAN": -8.7, "PBEsol": -6.5, "RPBE": -5.3, "spread": 3.4}}}}, "structures": {"of": "S in place of Sc, with one Sc vacancy, at the boundary, relaxed in r²SCAN", "cell_A": [[12.2598, 0.0, 0.0], [0.0, 9.1379, 0.0], [0.0, 0.0, 26.415]], "boundary_at_z_A": 13.21, "symbols": "Al Al Al Al Al Al Al Al Al Al Al Al Al Al Al Al Al Al Sc Sc Sc Sc Sc Sc Al Al Al Al Al Al Al Al Al Al Al Al Al Al Al Al Al Al Al Al Al Al Al Al Al Al Al Al Al Al Al Al Al Al Al Al Al Al Al Al Al Al Al Al Al Al Al Al Al Al Al Al Al Al Al Al Al Al Al Al Al Al Al Al Al Al Al Al Al Al Al Al Al Al Al Al Al Al Al Al Al Al Al Al Al Al Al Al Al Al Al Al Al Al Al Al Al Al Al Al Al Al Al Al Al Al Al Al Sc Sc Sc Sc Sc Sc Sc Sc Sc Sc Sc Sc Sc Sc Sc Sc Sc Sc Sc Sc Sc Sc Sc Sc Sc Sc Sc Sc Sc Sc Sc Sc Sc Sc S", "lowest_form_A": [[2.04, 1.54, 0.22], [2.04, 4.02, 1.26], [0.0, 2.27, 1.93], [0.0, 6.84, 24.49], [2.04, 8.59, 25.15], [2.04, 6.11, 26.2], [6.13, 1.54, 0.22], [6.13, 4.02, 1.26], [4.09, 2.27, 1.93], [4.09, 6.84, 24.49], [6.13, 8.59, 25.15], [6.13, 6.11, 26.2], [10.22, 1.54, 0.22], [10.22, 4.02, 1.26], [8.17, 2.27, 1.93], [8.17, 6.84, 24.49], [10.22, 8.59, 25.15], [10.22, 6.11, 26.2], [0.0, 8.48, 0.87], [0.0, 3.91, 25.54], [4.09, 8.48, 0.87], [4.09, 3.91, 25.54], [8.17, 8.48, 0.87], [8.17, 3.91, 25.54], [2.04, 6.93, 2.27], [2.04, 0.47, 2.88], [-0.0, 7.81, 3.85], [2.04, 3.21, 3.9], [2.04, 5.95, 4.84], [2.03, 8.71, 5.7], [-0.0, 4.13, 5.74], [2.03, 2.3, 6.64], [-0.0, 0.48, 7.6], [2.03, 5.04, 7.59], [2.0, 7.81, 8.51], [2.03, 1.42, 9.42], [-0.0, 5.91, 9.45], [2.11, 4.11, 10.39], [1.92, 6.65, 11.08], [-0.0, 2.59, 11.41], [2.0, 1.03, 12.21], [3.12, 3.17, 13.32], [2.08, 7.86, 13.36], [1.89, 5.34, 14.13], [-0.0, 7.09, 15.14], [1.97, 2.08, 15.35], [2.05, 8.69, 16.08], [0.0, 1.33, 16.96], [2.01, 5.95, 16.98], [2.04, 3.22, 17.94], [2.04, 0.45, 18.84], [-0.0, 5.03, 18.84], [2.04, 6.84, 19.78], [-0.0, 8.68, 20.69], [2.04, 4.11, 20.72], [2.04, 1.36, 21.58], [2.04, 7.76, 22.52], [0.0, 3.22, 22.56], [2.04, 5.03, 23.54], [2.04, 2.35, 24.15], [6.13, 6.93, 2.26], [6.13, 0.47, 2.87], [4.08, 7.81, 3.85], [6.13, 3.21, 3.89], [6.13, 5.95, 4.83], [6.13, 8.71, 5.68], [4.08, 4.14, 5.71], [6.13, 2.3, 6.62], [4.05, 0.47, 7.56], [6.13, 5.08, 7.57], [6.13, 7.85, 8.4], [6.13, 1.37, 9.32], [4.05, 5.97, 9.39], [6.13, 4.2, 10.29], [6.12, 6.92, 10.88], [4.2, 2.34, 11.16], [6.13, 0.59, 11.93], [6.12, 3.08, 13.0], [6.13, 7.63, 13.39], [6.13, 5.18, 14.49], [4.08, 6.92, 15.11], [6.13, 2.23, 15.48], [6.13, 8.66, 16.1], [4.07, 1.36, 17.02], [6.13, 5.91, 17.07], [6.13, 3.22, 17.98], [6.13, 0.46, 18.83], [4.07, 5.01, 18.84], [6.13, 6.83, 19.78], [4.08, 8.68, 20.69], [6.13, 4.11, 20.72], [6.13, 1.36, 21.58], [6.13, 7.76, 22.52], [4.09, 3.22, 22.57], [6.13, 5.02, 23.54], [6.13, 2.35, 24.15], [10.22, 6.93, 2.26], [10.22, 0.47, 2.88], [8.18, 7.81, 3.85], [10.22, 3.21, 3.9], [10.22, 5.95, 4.84], [10.22, 8.71, 5.7], [8.18, 4.14, 5.71], [10.22, 2.3, 6.64], [8.21, 0.47, 7.56], [10.23, 5.04, 7.59], [10.26, 7.81, 8.51], [10.23, 1.42, 9.42], [8.21, 5.97, 9.39], [10.15, 4.11, 10.4], [10.33, 6.65, 11.09], [8.06, 2.34, 11.16], [10.26, 1.03, 12.21], [9.13, 3.17, 13.33], [10.18, 7.86, 13.37], [10.36, 5.34, 14.12], [8.18, 6.92, 15.11], [10.29, 2.08, 15.35], [10.21, 8.69, 16.08], [8.19, 1.36, 17.02], [10.25, 5.95, 16.98], [10.23, 3.22, 17.94], [10.21, 0.45, 18.84], [8.19, 5.01, 18.84], [10.21, 6.84, 19.78], [8.18, 8.68, 20.69], [10.22, 4.11, 20.72], [10.22, 1.36, 21.58], [10.21, 7.76, 22.52], [8.18, 3.22, 22.57], [10.21, 5.03, 23.54], [10.22, 2.35, 24.15], [0.0, 5.04, 2.99], [-0.0, 1.4, 4.78], [-0.0, 6.89, 6.64], [-0.0, 3.21, 8.51], [-0.0, 8.77, 10.5], [-0.0, 4.12, 16.06], [-0.0, 7.76, 17.96], [-0.0, 2.29, 19.77], [-0.0, 5.95, 21.64], [0.0, 0.45, 23.42], [4.08, 5.04, 2.98], [4.08, 1.4, 4.78], [4.06, 6.88, 6.63], [4.1, 3.22, 8.44], [3.97, 8.7, 10.37], [4.24, 5.46, 12.31], [4.2, 0.6, 14.15], [3.99, 4.12, 16.02], [4.09, 7.74, 17.94], [4.08, 2.28, 19.79], [4.09, 5.94, 21.64], [4.09, 0.45, 23.43], [8.17, 5.04, 2.98], [8.18, 1.4, 4.78], [8.19, 6.88, 6.63], [8.16, 3.22, 8.44], [8.28, 8.7, 10.37], [8.01, 5.46, 12.31], [8.06, 0.6, 14.15], [8.27, 4.12, 16.02], [8.17, 7.74, 17.94], [8.18, 2.28, 19.79], [8.17, 5.94, 21.64], [8.17, 0.45, 23.43], [-0.0, 4.17, 13.36]], "top_of_the_easiest_route_A": [[2.04, 1.54, 0.22], [2.04, 4.02, 1.26], [0.0, 2.27, 1.93], [0.0, 6.84, 24.49], [2.04, 8.59, 25.15], [2.04, 6.11, 26.2], [6.13, 1.54, 0.22], [6.13, 4.02, 1.26], [4.09, 2.27, 1.93], [4.09, 6.84, 24.49], [6.13, 8.59, 25.15], [6.13, 6.11, 26.2], [10.22, 1.54, 0.22], [10.22, 4.02, 1.26], [8.17, 2.27, 1.93], [8.17, 6.84, 24.49], [10.22, 8.59, 25.15], [10.22, 6.11, 26.2], [0.0, 8.48, 0.87], [0.0, 3.91, 25.54], [4.09, 8.48, 0.87], [4.09, 3.91, 25.54], [8.17, 8.48, 0.87], [8.17, 3.91, 25.54], [2.05, 6.95, 2.25], [2.05, 0.48, 2.86], [0.01, 7.83, 3.82], [2.05, 3.24, 3.89], [2.04, 5.97, 4.82], [2.06, 8.74, 5.66], [0.02, 4.16, 5.7], [2.06, 2.34, 6.63], [0.01, 0.53, 7.46], [2.05, 5.11, 7.6], [2.12, 7.9, 8.44], [2.12, 1.41, 9.44], [-0.01, 5.97, 9.38], [2.04, 4.07, 10.46], [2.14, 6.8, 10.89], [-0.11, 2.35, 11.23], [3.86, 3.08, 13.65], [2.04, 1.36, 12.38], [2.45, 7.33, 13.51], [2.02, 4.88, 14.36], [-0.0, 6.74, 15.13], [1.98, 2.12, 15.23], [2.05, 8.59, 16.01], [-0.01, 1.29, 17.01], [2.02, 5.88, 17.05], [2.02, 3.13, 18.0], [2.03, 0.4, 18.86], [-0.0, 4.99, 18.92], [2.03, 6.81, 19.81], [-0.01, 8.64, 20.7], [2.03, 4.08, 20.77], [2.04, 1.33, 21.6], [2.04, 7.75, 22.54], [-0.0, 3.2, 22.59], [2.04, 5.01, 23.56], [2.04, 2.34, 24.16], [6.13, 6.95, 2.25], [6.13, 0.48, 2.86], [4.09, 7.83, 3.82], [6.13, 3.23, 3.88], [6.13, 5.96, 4.79], [6.13, 8.73, 5.66], [4.08, 4.16, 5.7], [6.13, 2.33, 6.6], [4.11, 0.51, 7.6], [6.14, 5.09, 7.52], [6.16, 7.87, 8.43], [6.16, 1.39, 9.3], [4.19, 6.1, 9.35], [6.19, 4.17, 10.28], [6.25, 6.93, 10.89], [4.24, 2.18, 11.16], [6.23, 0.37, 11.76], [6.37, 2.88, 12.88], [6.21, 7.47, 13.43], [6.12, 4.94, 14.47], [4.22, 6.75, 15.26], [6.08, 2.2, 15.43], [6.17, 8.63, 16.13], [4.04, 1.28, 17.05], [6.14, 5.87, 17.13], [6.12, 3.15, 18.05], [6.12, 0.41, 18.88], [4.06, 4.99, 18.94], [6.12, 6.82, 19.83], [4.08, 8.64, 20.72], [6.12, 4.08, 20.78], [6.12, 1.33, 21.61], [6.12, 7.74, 22.54], [4.08, 3.2, 22.59], [6.12, 5.01, 23.56], [6.13, 2.34, 24.16], [10.22, 6.95, 2.25], [10.22, 0.48, 2.86], [8.18, 7.83, 3.81], [10.22, 3.23, 3.88], [10.23, 5.96, 4.8], [10.22, 8.73, 5.64], [8.18, 4.15, 5.67], [10.22, 2.34, 6.58], [8.16, 0.48, 7.54], [10.22, 5.08, 7.52], [10.14, 7.84, 8.39], [10.17, 1.41, 9.27], [8.18, 6.03, 9.33], [10.18, 4.16, 10.29], [10.12, 6.88, 10.91], [8.18, 2.2, 11.09], [10.02, 0.41, 11.78], [10.12, 2.93, 12.95], [10.12, 7.51, 13.46], [10.19, 5.02, 14.48], [8.16, 6.76, 15.17], [10.16, 2.21, 15.48], [10.18, 8.62, 16.09], [8.15, 1.3, 17.07], [10.21, 5.89, 17.09], [10.2, 3.17, 18.05], [10.21, 0.41, 18.86], [8.17, 4.99, 18.94], [10.22, 6.82, 19.81], [8.17, 8.65, 20.72], [10.22, 4.09, 20.78], [10.21, 1.33, 21.6], [10.21, 7.75, 22.54], [8.17, 3.2, 22.6], [10.21, 5.01, 23.56], [10.22, 2.34, 24.16], [0.01, 5.06, 2.96], [0.01, 1.42, 4.74], [0.01, 6.92, 6.6], [0.01, 3.25, 8.45], [-0.11, 5.22, 12.29], [-0.27, 0.62, 14.1], [-0.0, 4.03, 16.2], [-0.0, 7.71, 17.93], [-0.01, 2.24, 19.81], [-0.0, 5.93, 21.68], [-0.0, 0.44, 23.44], [4.08, 5.06, 2.96], [4.1, 1.42, 4.75], [4.09, 6.91, 6.58], [4.1, 3.29, 8.47], [4.26, 9.54, 14.22], [4.23, 5.34, 12.23], [4.05, 4.06, 16.27], [4.08, 7.7, 17.97], [4.07, 2.24, 19.81], [4.08, 5.93, 21.68], [4.08, 0.44, 23.44], [8.18, 5.06, 2.95], [8.17, 1.42, 4.74], [8.18, 6.89, 6.54], [8.18, 3.26, 8.38], [12.23, 8.76, 10.1], [8.16, 5.16, 12.31], [8.17, 0.62, 14.12], [8.15, 4.05, 16.23], [8.17, 7.7, 17.98], [8.16, 2.26, 19.83], [8.17, 5.93, 21.68], [8.17, 0.44, 23.44], [0.88, 8.36, 12.31]]}, "notes_on_the_results": {"doubts": ["For S in place of Sc, with one Sc vacancy, at the boundary: in this narrow cell it can travel through its periodic image, by a closed row of displaced atoms or by leaving a part of itself behind, which is no lone defect's route. Such forms, and the hops whose proposed paths do so, were set aside. ", "For S in place of Sc, with one Sc vacancy, at the boundary: its route along [001] passes a form with an atom on another element's site, and such routes weren't sought systematically.", "For S in place of Sc, with one Sc vacancy, at the boundary: its route along [1-20] passes a form with an atom on another element's site, and such routes weren't sought systematically.", "For S in place of Sc, with one Sc vacancy, at the boundary: its highest hop along [001] moves 4 atoms at once, by 8.9 Å in all, in a cell only 9.1 Å wide, so its barrier may depend on that width.", "For S in place of Sc, with one Sc vacancy, in the perfect crystal: its route in any direction passes a form with an atom on another element's site, and such routes weren't sought systematically.", "In the perfect crystal a lone Sc vacancy's lowest route passes through antisites in r²SCAN. Those weren't sought systematically beside the guest, so the guest's barrier may be too high, and its values don't compare with that vacancy's."]}, "run_times": ["search for forms and paths on the learned potential PET-MAD, 4 runs (107 to 167 atoms): 25 to 14,005 s each on 16 vCPUs (AMD EPYC, Intel Xeon).", "r²SCAN relaxations of forms, paths and saddles in the DFT code, 33 runs (107 to 167 atoms): 10 to 230 s each on one H100.", "force constants on the learned potential PET-MAD, from which DFT's optimiser starts, 24 runs (107 to 167 atoms): 41 to 852 s each on 8 vCPUs (AMD EPYC, AMD EPYC 9755, Intel Xeon).", "search for forms and paths on the learned potential PET-MAD, 32 runs (107 to 167 atoms): 3 to 3,637 s each on 8 vCPUs (AMD EPYC, Intel Xeon).", "r²SCAN single point, with a search for lower electronic states, in the DFT code, 12 runs (167 atoms): 24 to 34 s each on one H100.", "PBEsol stresses of the perfect crystal, for its lattice, in the DFT code (4 atoms): 5 s on 16 vCPUs (AMD EPYC).", "PBEsol single point, with a search for lower electronic states, in the DFT code, 4 runs (167 atoms): 17 to 19 s each on one H100.", "RPBE stresses of the perfect crystal, for its lattice, in the DFT code (4 atoms): 5 s on 16 vCPUs (AMD EPYC).", "RPBE single point, with a search for lower electronic states, in the DFT code, 4 runs (167 atoms): 17 to 21 s each on one H100.", "r²SCAN single point, with a search for lower electronic states, in the DFT code (168 atoms): 498 s on 16 vCPUs (AMD EPYC).", "PBEsol single point, with a search for lower electronic states, in the DFT code (168 atoms): 15 s on one H200.", "RPBE single point, with a search for lower electronic states, in the DFT code (168 atoms): 15 s on one H200.", "r²SCAN relaxations of forms, paths and saddles in the DFT code, 7 runs (107 atoms): 236 to 609 s each on 8 vCPUs (AMD EPYC 9755).", "r²SCAN single point, with a search for lower electronic states, in the DFT code, 6 runs (107 to 108 atoms): 149 to 464 s each on 8 vCPUs (AMD EPYC, AMD EPYC 9755, Intel Xeon).", "PBEsol single point, with a search for lower electronic states, in the DFT code, 3 runs (107 to 108 atoms): 85 to 128 s each on 8 vCPUs (AMD EPYC, AMD EPYC 9755).", "RPBE single point, with a search for lower electronic states, in the DFT code, 3 runs (107 to 108 atoms): 95 to 141 s each on 8 vCPUs (AMD EPYC, AMD EPYC 9755)."]}